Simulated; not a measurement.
{"formula": "TaNb2Pd8", "space_group": "C2/m", "property": "electric field gradients and quadrupole couplings", "method": {"name": "r²SCAN", "program": "our DFT code", "known_error": "In our tests on 74 crystals, 83 quadrupole couplings of various elements lay typically 10% from the measured ones, and within 25% four times in five, though small ones can be far off."}, "notes": ["The gradients are for atoms at rest. Vzz is the tensor's principal value of largest size. A coupling is the size of eQVzz/h, for the isotope's tabulated quadrupole moment Q (Stone, IAEA, INDC(NDS)-0833, 2021). A site's number counts its element's sites in the structure's order.", "Spin–orbit coupling is left out, which can move the gradients at and beside Ta. In our tests it moved some heavy elements' by next to nothing, and Bi's in Bi₂Se₃ by over half."], "caution": "Some of these results are doubtful; see the notes after them.", "values": {"sites": {"Ta": {"Vzz_1e21_V_per_m2": -6.84, "asymmetry": 0.28, "isotope": "181Ta", "quadrupole_coupling_size_MHz": 525, "highest_NQR_line_MHz": 112}, "Nb": {"Vzz_1e21_V_per_m2": 1.9, "asymmetry": 0.14, "Vzz_axis": "at 52° to its shortest bond (to Pd)", "isotope": "93Nb", "quadrupole_coupling_size_MHz": 14.7, "highest_NQR_line_MHz": 2.44}, "Pd1": {"Vzz_1e21_V_per_m2": -2.46, "asymmetry": 0.77, "isotope": "105Pd", "quadrupole_coupling_size_MHz": 39.3, "highest_NQR_line_MHz": 10.8}, "Pd2": {"Vzz_1e21_V_per_m2": 1.76, "asymmetry": 0.84, "isotope": "105Pd", "quadrupole_coupling_size_MHz": 28.1, "highest_NQR_line_MHz": 7.64}, "Pd3": {"Vzz_1e21_V_per_m2": -7.69, "asymmetry": 0.35, "isotope": "105Pd", "quadrupole_coupling_size_MHz": 123, "highest_NQR_line_MHz": 36.0}, "Pd4": {"Vzz_1e21_V_per_m2": -4.05, "asymmetry": 0.81, "isotope": "105Pd", "quadrupole_coupling_size_MHz": 64.7, "highest_NQR_line_MHz": 17.6}}}, "structure": {"cell": {"a": 14.19, "b": 3.953, "c": 6.404, "beta": 108.13}, "sites": [["Ta", "2a", 0, 0, 0], ["Nb", "4i", 0.2819, 0, 0.3476], ["Pd", "4i", 0.0981, 0, 0.4454], ["Pd", "4i", 0.1796, 0, 0.9109], ["Pd", "4i", 0.3589, 0, 0.8106], ["Pd", "4i", 0.4582, 0, 0.2637]], "relaxed_in": "r²SCAN", "starting_structure": "a calculated one from the Alexandria database"}, "ground_state": {"method": "r²SCAN", "program": "our DFT code", "energy_above_hull_meV_per_atom": 77, "magnetic_order": "none"}, "notes_on_the_results": {"notes": ["By Löwdin's projections, Nb's d orbitals hold 4.13 electrons, and dxy + dx²−y² − (dxz + dyz)/2 − dz² is +0.15, with z along the axis of Vzz. These counts move charge from anions to cations, so they compare only between sites with like neighbours, and to about 0.03 electron. A positive imbalance makes Vzz more positive, but uneven p orbitals, which aren't counted, often outweigh it.", "The gradient at Pd1, Pd2, Pd3 and Pd4 is what is left of large parts that cancel. In our repeats of gradients over 0.3 × 10²¹ V/m² that passed our other checks, our DFT code's and VASP's sizes differed by over a quarter at 3 of 36 sites of Pd and 12 of 55 of Pt.", "At Ta, Pd1, Pd2, Pd3 and Pd4, a coarser mesh of k-points may change the gradient by up to a quarter, or by 0.04 × 10²¹ V/m² where it is small.", "Where the asymmetry is near 1, Vzz's sign and axis say little."]}, "run_times": {"this_property": ["Our DFT code, r²SCAN single point with electric field gradients, 2 runs (11 atoms): 22 s (560 k-points) and 44 s (1,250 k-points) on 16 vCPUs (Intel Xeon).", "Our DFT code, r²SCAN single point (11 atoms, 560 k-points): 21 s on 16 vCPUs (Intel Xeon).", "Together these used 23 vCPU-minutes."]}}